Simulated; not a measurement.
{"formula": "CuNiF6", "space_group": "R-3", "property": "magnetic ground state among collinear orders", "method": {"name": "r²SCAN+U (U = 2.4 eV on Ni)", "program": "dft", "known_error": "On oxides and halides with a U in our tests, it told rightly whether a magnet has a net moment or is an antiferromagnet in 158 of 184, missed measured ordered moments by 0.3 μB on average, and gave an order to 10 of 11 that really have none."}, "notes": ["The moments are spins alone, and a site's is that within a sphere whose radius is about 0.4 of its atom's shortest bond."], "caution": "Some of these results are doubtful; see the notes after them.", "values": {"magnetic_order": "ferrimagnetic", "kind_of_order_is_decided_in_this_method": false, "net_moment_μB_per_formula_unit": 1.0, "magnetisation_T": 0.13, "site_moments_μB": {"Cu": -1.18, "Ni": 2.17}, "list_of_orders": [{"order": "the ground state's order (spins opposed in all of the Cu–Ni pairs at 3.52 Å, none of the Ni–Ni pairs at 4.81 Å and none of the Cu–Cu pairs at 5.15 Å)", "energy_meV_per_magnetic_atom": -105}, {"order": "spins opposed in 2/3 of the Cu–Ni pairs at 3.52 Å, 2/3 of the Ni–Ni pairs at 4.81 Å and 2/3 of the Cu–Cu pairs at 5.15 Å", "energy_meV_per_magnetic_atom": -69}, {"order": "spins opposed in half of the Cu–Ni pairs at 3.52 Å, none of the Ni–Ni pairs at 4.81 Å and none of the Cu–Cu pairs at 5.15 Å", "energy_meV_per_magnetic_atom": -52}, {"order": "parallel spins", "energy_meV_per_magnetic_atom": 0}]}, "structure": {"cell": {"a": 4.894, "c": 12.991}, "sites": [["Cu", "3a", 0, 0, 0], ["Ni", "3b", 0, 0, 0.5], ["F", "18f", -0.0011, 0.3725, 0.2499]], "relaxed_in": "r²SCAN+U (U = 2.4 eV on Ni)", "starting_structure": "a calculated one from the Materials Cloud three-dimensional crystals database, as copied in the data set Massive Atomic Diversity"}, "ground_state": {"method": "r²SCAN+U", "program": "dft", "energy_above_hull_meV_per_atom": 21}, "notes_on_the_results": {"notes": ["By their coarse meshes of k-points, the list's energies can be several meV off.", "Spins are opposed in all of the Cu–Ni pairs at 3.56 Å and in none of the Cu–Cu pairs at 4.89 Å. The pairs that F bridges at over 140° are Cu–F–Ni at 3.56 Å (142°), all opposed.", "This is the lowest state found from nine collinear starts. The list's distances and energies, per Cu or Ni atom, are from rougher runs with fewer k-points, on the structure relaxed from parallel spins. With the two compared states relaxed and with the full k-points, this state lies 124 meV per Cu or Ni atom below parallel spins. The list leaves out further states, from −52 up.", "The electrons with a U may settle in several states, and this is the lowest that a search found in this cell.", "The crystal has moments on Cu, which has no U, and in our tests on such compounds the gap in r²SCAN+U was typically a third of HSE06's."]}}